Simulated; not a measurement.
{"formula": "SrCaZnBi2", "space_group": "Cmc2_1", "property": "vacancy", "of": {"defect": "Sr vacancy", "charge": 0}, "method": {"name": "r²SCAN+rVV10 supercell, relaxed in a fixed cell", "program": "dft", "known_error": "In 25 pure metals the vacancy's energy was 0.3 eV from the measured one on average and up to 1.1 eV off, and five vacancies other than O's in compounds with a gap were 0.2 to 1.1 eV too low; no alloy or metallic compound was checked, and of magnetic compounds only two oxides, whose O vacancies were 0.3 and 0.9 eV too high."}, "notes": ["Only the neutral defect was calculated, though in a crystal with a gap a charged one may cost less.", "The values leave out spin–orbit coupling.", "The remaining notes are on the crystal's structure and ground state.", "Without spin–orbit coupling, the gap in r²SCAN+rVV10 of a compound of Pb, Bi or Po can be far wider than the real one, as it is in PbTe and Bi₂Te₃.", "With spin–orbit coupling a gap in r²SCAN+rVV10 is usually too narrow, so it needn't be nearer the real one than the gap without."], "values": {"formation_energy_with_its_atom_put_in_its_element_eV": null, "element_as": null, "change_of_net_moment_muB": null}, "structure": {"cell": {"a": 4.693, "b": 17.901, "c": 7.327}, "sites": [["Sr", "4a", 0, 0.2024, 0], ["Ca", "4a", 0, 0.0142, 0.2841], ["Zn", "4a", 0, 0.4105, 0.124], ["Bi", "4a", 0, 0.1637, 0.5214], ["Bi", "4a", 0, 0.4341, 0.5093]], "relaxed_in": "r²SCAN+rVV10", "starting_structure": "a calculated one, made by putting other elements into a structure from the Materials Project or the Crystallography Open Database and relaxing it with the learned potential PET-OMat"}, "ground_state": {"method": "r²SCAN+rVV10", "program": "dft", "energy_above_hull_meV_per_atom": 0, "magnetic_order": "none"}, "notes_on_the_results": {"notes": ["Its energy isn't settled. The electrons or holes that it frees crowd the bands of so small a supercell, which can make its energy far too high. In a supercell of 60 atoms that repeats every 13.5 Å, the calculation gave 2.91 eV for the vacancy, against fcc Sr (space group Fm-3m, ferromagnetic in r²SCAN+rVV10, unlike the real metal; the moments lower that metal by about 8 meV per Sr atom). That is after 0.50 eV was taken off, by an estimate, for electrons or holes that crowd the bands. A lone vacancy's energy in this crystal may be very different, so nothing here counts as a value. A learned potential (PET-OMat) gave DFT its first guess."]}, "run_times": {"this_property": ["The learned potential PET-OMat, relaxations of a supercell with a vacancy (59 atoms, 1 defect position): 36 s on 16 vCPUs (AMD EPYC).", "r²SCAN+rVV10 relaxation in a fixed cell, 2 runs (8 k-points, 4 steps): 55 s (59 atoms) and 56 s (60 atoms) on 16 vCPUs (AMD EPYC).", "r²SCAN+rVV10 single point, 4 runs (59 atoms): from 33 s (8 k-points) to 83 s (3×3×3 k-mesh) on 16 vCPUs (AMD EPYC), summing to 3.9 min.", "r²SCAN+rVV10 single point, 2 runs (10 atoms): 16 s (48 k-points) and 28 s (162 k-points) on 4 vCPUs (AMD EPYC).", "Together these used 1.7 vCPU-hours.", "Its runs, timed or not, include those on the perfect crystal, but not any shared ones behind its element's energy."]}}